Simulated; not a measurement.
{"formula": "AgNiF3", "space_group": "R-3c", "property": "magnetic ground state among collinear orders", "method": {"name": "r²SCAN+U (U = 2.4 eV on Ni)", "program": "dft", "known_error": "On oxides and halides with a U in our tests, it told rightly whether a magnet has a net moment or is an antiferromagnet in 158 of 184, missed measured ordered moments by 0.3 μB on average, and gave an order to 10 of 11 that really have none. Its competing phases and elements may have used one too. Put on one zero, their energies agreed within 0.13 meV per atom in nine of ten, but about one magnetic run in fifty ended in another state."}, "notes": ["The moments are spins alone, and a site's is that within a sphere whose radius is about 0.4 of its atom's shortest bond.", "In our tests on five chlorides and bromides, the gap in r²SCAN with a U was up to 1.5 eV too narrow. We have tested no fluoride, whose gap may be several eV too narrow."], "caution": "Some of these results are doubtful; see the notes after them.", "structure": {"cell": {"a": 5.597, "c": 13.457}, "sites": [["Ag", "6a", 0, 0, 0.25], ["Ni", "6b", 0, 0, 0], ["F", "18e", 0.4283, 0, 0.25]], "relaxed_in": "r²SCAN+U (U = 2.4 eV on Ni)", "starting_structure": "a calculated one from the Alexandria database"}, "values": {"magnetic_order": "antiferromagnetic", "kind_of_order_is_decided_in_this_method": true, "net_moment_μB_per_formula_unit": 0.0, "site_moments_μB": {"Ni": [1.74, -1.74]}, "list_of_orders": [{"order": "the ground state's order (spins opposed in all of the Ni–Ni pairs at 3.93 Å and none at 5.53 Å)", "energy_meV_per_magnetic_atom": -53}, {"order": "spins opposed in 2/3 of the Ni–Ni pairs at 3.93 Å and 2/3 at 5.53 Å", "energy_meV_per_magnetic_atom": -36}, {"order": "spins opposed in half of the Ni–Ni pairs at 3.93 Å and all at 5.53 Å", "energy_meV_per_magnetic_atom": -27}, {"order": "spins opposed in half of the Ni–Ni pairs at 3.93 Å and 1/3 at 5.53 Å", "energy_meV_per_magnetic_atom": -27}, {"order": "parallel spins", "energy_meV_per_magnetic_atom": 0}]}, "ground_state": {"method": "r²SCAN+U", "program": "dft", "energy_above_hull_meV_per_atom": 0}, "notes_on_the_results": {"notes": ["By their coarse meshes of k-points, the list's energies can be several meV off.", "Spins are opposed in all of the Ni–Ni pairs at 3.93 Å and in none at 5.53 Å. The spins form alternating (101) layers, 2.3 Å apart. The pairs that F bridges at over 140° are Ni–F–Ni at 3.93 Å (157°), all opposed.", "This is the lowest state found from seven collinear starts. The list's distances and energies, per Ni, are from rougher runs with fewer k-points, on the structure relaxed from parallel spins. With the full k-points, and relaxed only where that promised a gain, this state lies 53 meV per Ni below parallel spins. Relaxing this order promised next to no gain, so its structure is the one to which the parallel start relaxed. The list leaves out further states, from −18.3 up."]}}